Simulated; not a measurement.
{"formula": "Nb3Cu4Si4", "space_group": "Immm", "property": "Bader charges", "method": {"name": "r²SCAN, with Bader's analysis of the density", "program": "our DFT code", "known_error": "In our tests on over 100 crystals, our DFT code's and VASP's mean charges of an element differed by 0.01 e in the median, and by about 0.3 e at most, in perchlorates, where our DFT code's match a calculation with all the electrons."}, "notes": ["Sites are numbered by element in the order of the structure's list, and are given only where an element's atoms differ by 0.05 e or more.", "A Bader charge is not an oxidation state: in a salt it's usually smaller, and in an alloy it also counts how the atoms share the space.", "Our own script averages the atoms' charges, and gives any maximum of the density on a bond between two like atoms of a non-metal or metalloid to those atoms.", "Electrons between the atoms, as in an electride, count as an atom's unless the density has a maximum there."], "values": {"mean_charges_e": {"Nb": 1.08, "Cu": -0.38, "Si": -0.43}, "charges_of_unlike_sites_e": {"Si1": -0.67, "Si2": -0.19}, "mean_basin_volumes_Å3": {"Nb": 14.4, "Cu": 12.3, "Si": 14.6}}, "structure": {"cell": {"a": 3.713, "b": 6.421, "c": 12.651}, "sites": [["Nb", "2a", 0, 0, 0], ["Nb", "4j", 0.5, 0, 0.3828], ["Cu", "8l", 0, 0.308, 0.3286], ["Si", "4h", 0, 0.1928, 0.5], ["Si", "4i", 0, 0, 0.2206]], "relaxed_in": "r²SCAN", "starting_structure": "a calculated one from the Alexandria database"}, "ground_state": {"method": "r²SCAN", "program": "our DFT code", "energy_above_hull_meV_per_atom": 97, "magnetic_order": "none"}, "run_times": {"this_property": ["Our DFT code, r²SCAN single point with Bader charges (11 atoms, 648 k-points): 31 s on 4 vCPUs (Intel Xeon)."]}}